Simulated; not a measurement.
{"fragment": "SiN", "formula": "SiN", "face": "Ru(0001)", "about": "Part of a survey of atoms and small clusters of C, B, Si and P, some with N or O, which a precursor or co-reactant might leave in the thermal atomic layer deposition of Ru on itself. The slab was cut from the crystal at rev-vdW-DF2's lattice (a = 2.711, c = 4.276 Å), and is 6.4 Å thick, with its lowest 50% of atoms held. In rev-vdW-DF2's tests of this slab with Cl, CO and an adatom, a finer k-mesh than the energies' moved an energy of adsorption by up to 0.01 eV (0.5%), a wider cell (where the site was the same) by 0.01 eV (0.6%), and more held layers by 0.07 eV (3.3%), where the percentages are of those energies' mean size.", "method": "Plane-wave PAW DFT. rev-vdW-DF2 made the structures and vibrations, from starts that learned potentials proposed, and r²SCAN+rVV10, optB88-vdW and RPBE are single points on those structures. optB88-vdW is close kin to rev-vdW-DF2, so their agreement shows little, and RPBE has no dispersion, so it binds large fragments too weakly. A star marks what is adsorbed. Each fragment is alone in its cell on a clean face, where a film that grows is crowded and rough. Energies are electronic, with no zero-point energy unless they say so. The slab is Ru64, with its lowest 32 atoms held, in a cell of 1.02 nm² by 22.5 Å, with a dipole correction. Its k-mesh is 2×2 shifted for structures and 3×3 shifted for energies, which are extrapolated from a Gaussian smearing of 0.2 eV. Each energy had a search for lower electronic states. rev-vdW-DF2's also tested for a magnet, and the other methods have spin only where it found one. Free molecules and solids were relaxed in rev-vdW-DF2 too, in cells and meshes of their own, and each method has one cutoff for them and the slab. Atoms count as bonded within 1.22 times the sum of their covalent radii plus 0.1 Å, and hollows of different stacking aren't told apart. Wavenumbers are with the slab held still, so by the reduced mass the stretch of a bond to one of its atoms is too low, by up to about half where that atom is much the lighter.", "search": "The learned potential PET-MAD relaxed 40 starts, which were made by docking it at random sites. It then tried 16 changes to the lowest. Another learned potential relaxed 48 more starts. DFT relaxed 2 of the proposed structures.", "known_errors": ["Against 9 binding energies of H, O and small molecules on Ru, Rh and Ir, derived from measurements, the mean absolute error was 0.33 eV (29% of the mean size) in rev-vdW-DF2, 0.49 (43%) in r²SCAN+rVV10, 0.33 (29%) in optB88-vdW and 0.29 (25%) in RPBE. In rev-vdW-DF2, all of them were too strong. RPBE's error is mostly that of NH₃ and two alkanes, which it binds too weakly or not at all. In rev-vdW-DF2, 7 differences between them of over 0.2 eV (0.61 on average) were 25% off, and 100% had the right sign. So rev-vdW-DF2 missed our pass mark (0.2 eV and 25%, with differences under 50% off and 85% right in sign). Trends between faces are barely tested. No measured case had a halogen, a precursor or a large ligand, or was on Mo or a compound.", "No measured case had B, Si, P, a bare cluster or a C–C scission, and the error in an energy of formation grows with each atom.", "A random 75 early fragments were searched again, about three times as hard and from another seed. In rev-vdW-DF2 that found a state over 0.1 eV lower (3% of a mean formation energy) in 6 of them, by at most 0.8 eV. The larger ones among them had had about 50 to 65 starts on PET-MAD, where later ones have 112."], "formation_energy_eV": {"reaction": "NH3(g) + SiH4(g) → SiN* + 3.5 H2(g)", "rev-vdW-DF2": -1.07, "r²SCAN+rVV10": -0.96, "optB88-vdW": -0.99, "RPBE": -0.27, "range": "0.80 eV, 97% of their mean size (0.11 eV without RPBE)", "signs": "agree"}, "in_rev-vdW-DF2": {"bonded": "N to 3 Ru; Si to 3 Ru", "bonds_to_the_slab_Å": {"N1–Ru(s)": [1.99, 2.04, 2.04], "Si2–Ru(s)": [2.52, 2.59, 2.61]}, "own_bonds_Å": {"N1–Si2": 1.81}, "bader_charge_e": -0.5, "bader_charges_e": {"N1": -1.35, "Si2": 0.85}, "work_function_eV": {"clean": 5.3, "with_it": 5.23}, "d_band_centre_of_the_bonded_atoms_when_clean_eV": -1.46, "largest_move_of_a_slab_atom_Å": 0.11, "wavenumbers_cm-1": "103 187 269 380 429 655", "poses_and_their_eV_above_it_on_the_structures_mesh": [["N to 3 Ru; Si to 3 Ru", 0.0], ["N to 3 Ru; Si to 3 Ru", 0.23]], "structure_Å": "N1 0.00 0.00 1.25; Si2 -0.02 -1.62 2.06; Ru(s) -1.44 -0.81 0.05; Ru(s) 1.43 -0.81 0.05; Ru(s) 0.00 1.62 0.09; Ru(s) 0.00 -3.15 0.06"}, "run_times": ["a search for a fragment's poses with the learned potential PET-MAD (66 atoms): 102 s on 16 vCPUs (Intel Xeon).", "relaxations with a learned potential, and not DFT (66 atoms): 5 s on one shared H100.", "rev-vdW-DF2 relaxation of a slab, 3 runs (64 to 66 atoms): 29 to 49 s each on 16 vCPUs (AMD EPYC).", "rev-vdW-DF2 single point on a slab, with a search for lower electronic states, 3 runs (64 to 66 atoms): 16 to 700 s each on 16 vCPUs (AMD EPYC, Intel Xeon).", "r²SCAN+rVV10 single point on a slab, with a search for lower electronic states, 2 runs (64 to 66 atoms): 107 to 130 s each on 16 vCPUs (AMD EPYC).", "optB88-vdW single point on a slab, with a search for lower electronic states, 2 runs (64 to 66 atoms): 32 to 92 s each on 16 vCPUs (AMD EPYC, Intel Xeon).", "RPBE single point on a slab, with a search for lower electronic states, 2 runs (64 to 66 atoms): 24 to 74 s each on 16 vCPUs (AMD EPYC, Intel Xeon).", "rev-vdW-DF2 force constants of an adsorbate by finite differences in the DFT code (66 atoms): 373 s on 16 vCPUs (Intel Xeon)."]}